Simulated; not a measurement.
{"formula": "Sr2SnO4", "space_group": "P4_2/ncm", "property": "surface energy and band edges", "of": {"face": "(0 0 1)", "termination": "2 O, with 2 Sr at 0.20 Å beneath it as cut"}, "method": {"name": "r²SCAN on a slab, with HSE06 for the band edges that are marked so", "program": "dft", "known_error": "In our tests on ten faces, ionisation energies were on average 0.4 eV off in HSE06 and 0.8 in r²SCAN, and up to 1.1 and 1.7 too low (MgO), and seven faces' affinities 0.3 and 0.4 eV off on average, and up to 0.9 and 1.2; the surface energy is untested."}, "notes": ["The band edges are the crystal's own, and leave out the face's states in the gap.", "The cut breaks 12.0 Sr–O (2.41 Å) bonds per nm², for the two new faces together.", "The slab is bare and stoichiometric. A learned potential (PET-OMat) chose its cut and starting positions, from which r²SCAN relaxed it, with its middle held. A reconstruction may have been missed.", "The values leave out spin–orbit coupling.", "The remaining notes are on the crystal's structure and ground state.", "The gap in r²SCAN is typically 20 to 30% too narrow, by our tests."], "structure": {"origin_choice": 2, "cell": {"a": 5.772, "c": 12.501}, "sites": [["Sr", "8i", 0.0117, 0.0117, 0.1468], ["Sn", "4c", 0, 0, 0.5], ["O", "4a", 0.75, 0.25, 0], ["O", "4e", 0.25, 0.25, 0.4752], ["O", "8i", 0.0365, 0.0365, 0.6628]], "relaxed_in": "r²SCAN", "starting_structure": "a calculated one from the Materials Project", "slab": {"atoms": 56, "thickness_A": 25.0, "surface_cell": {"a": 5.77, "b": 5.77, "gamma": 90.0}}}, "values": {"surface_energy_J_per_m2": 0.84, "ionisation_energy_eV": 4.6, "electron_affinity_eV": 0.98, "ionisation_energy_hse06_eV": 5.32, "electron_affinity_hse06_eV": 0.75, "gap_at_face_eV": 3.43, "filled_surface_states_above_valence_top_eV": 0.19, "tensile_surface_stress_averaged_over_directions_N_per_m": 0.9, "outer_atoms_move_out_from_slab_middle_A": {"O": -0.03}}, "ground_state": {"method": "r²SCAN", "program": "dft", "energy_above_hull_meV_per_atom": 0, "magnetic_order": "none"}, "run_times": {"this_property": ["The learned potential PET-OMat, first guess at the structure, which DFT may not use (28 atoms): 11 s on 4 vCPUs (AMD EPYC).", "The learned potential PET-OMat, screening and relaxations of candidate slabs, 4 runs: from 85 s (at most 128 atoms, 1 face) to 9.9 min (at most 128 atoms, 11 faces) on 16 vCPUs, summing to 18 min.", "r²SCAN relaxation in a fixed cell, 6 runs (cell with vacuum): from 45 s (56 atoms, 9 k-points, 3 steps) to 16 min (140 atoms, 4 k-points, 6 steps) on 16 vCPUs (AMD EPYC), summing to 33 min.", "r²SCAN single point, 7 runs: from 24 s (28 atoms, 9 k-points, cell with vacuum) to 2.0 min (84 atoms, 2 k-points, cell with vacuum) on 4 vCPUs, summing to 6.6 min.", "r²SCAN single point, 6 runs (cell with vacuum): from 23 s (56 atoms, 16 k-points) to 5.0 min (140 atoms, 6 k-points) on 16 vCPUs, summing to 14 min.", "r²SCAN single point with band energies, 3 runs (cell with vacuum): from 2.4 min (56 atoms, 16 k-points, bands at 17 k-points) to 24 min (140 atoms, 6 k-points, bands at 14 k-points) on 16 vCPUs, summing to 34 min.", "r²SCAN single point with band energies (28 atoms, 16 k-points, bands at 1 k-point): 27 s on 4 vCPUs (Intel Xeon).", "HSE06 single point with band energies (28 atoms, 16 k-points, bands at 1 k-point): 1.9 min on 16 vCPUs (AMD EPYC).", "HSE06 single point, 3 runs (cell with vacuum): from 90 s (28 atoms, 9 k-points) to 17 min (84 atoms, 2 k-points) on 16 vCPUs (AMD EPYC), summing to 26 min.", "Together these used 34 vCPU-hours.", "These runs were for 3 cuts of its faces together."]}}